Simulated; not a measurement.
{"formula": "Zr2NiC", "space_group": "Cmcm", "property": "orbital make-up of the electronic states", "method": {"name": "r²SCAN, with Löwdin's projections of the states", "program": "our DFT code", "known_error": "In our tests on 61 crystals, our DFT code and VASP agreed within 0.05 eV on a centre and 1 point on a share nine times in ten, but another choice of orbitals often changes a share by 10 to 60% of itself, and typically moves a centre by 0.1 eV, or by 0.3 for an early metal's d and 0.7 for a metal's p."}, "notes": ["Our DFT code projects the states on free atoms' orbitals, made orthogonal by Löwdin's method, and our own script averages over energy, so counts and shares are approximate.", "A shell's centre is the mean energy of the middle 80% of its filled states, over all its element's atoms, and its marks are the means around their 10% and 90% points. Its count includes its share of the bonds, so a formally empty shell has one too.", "Energies are from the Fermi level, and states are counted down to −12 eV, or −17 for Zr 4d and C 2p. A shell may have gaps between its marks, so its centre is a mean and needn't be a level. Weight in a distant band can pull a mark far out, and the centre too.", "Densities of states are of both spins, and are converged to about 5%, except beside narrow peaks and in dips. Those at the Fermi level are averaged over about 0.1 eV, so beside a steep edge they take in its tail.", "The rest of the states lies in shells that aren't named, such as most elements' outer s, or in no orbital, as between the atoms. Most metals' empty p shells aren't projected on, so their neighbours' counts and shares take in part of that weight."], "values": {"filled_shells": {"Zr 4d": {"electrons_per_atom": 2.9, "centre_eV": -2.69, "lower_mark_eV": null, "upper_mark_eV": -0.6}, "Ni 3d": {"electrons_per_atom": 8.8, "centre_eV": -2.47, "lower_mark_eV": -3.6, "upper_mark_eV": -1.4}, "C 2p": {"electrons_per_atom": 3.3, "centre_eV": -2.84, "lower_mark_eV": -4.3, "upper_mark_eV": -1.7}}, "states_at_the_fermi_level_per_eV_per_atom": 0.44, "mean_states_per_eV_per_atom_in_ranges_from_the_fermi_level": {"−1.5 to 0 eV": 0.44, "−0.3 to 0 eV": 0.45, "0 to 0.3 eV": 0.5, "0 to 1.5 eV": 0.54}, "shares_at_the_fermi_level_percent": {"Zr 4d": 58, "Ni 3d": 19, "C 2p": 7, "the rest": 16}, "states_at_the_fermi_level_per_eV_per_atom_of_its_element": {"Zr 4d": 0.51, "Ni 3d": 0.34, "C 2p": 0.13}}, "structure": {"cell": {"a": 3.389, "b": 20.487, "c": 3.443}, "sites": [["Zr", "4c", 0, 0.0818, 0.25], ["Zr", "4c", 0, 0.3039, 0.25], ["Ni", "4c", 0, 0.4589, 0.25], ["C", "4c", 0, 0.1925, 0.25]], "relaxed_in": "r²SCAN", "starting_structure": "a calculated one from the Alexandria database"}, "ground_state": {"method": "r²SCAN", "program": "our DFT code", "energy_above_hull_meV_per_atom": 37, "magnetic_order": "none"}, "notes_on_the_results": {"notes": ["Part of Zr 4d lies far down, among the s bands, which pull its lower mark down to −6.2 eV, so that isn't given as a value.", "Within 1.5 eV of the Fermi level the density of states, per eV and atom and averaged over about 0.1 eV, is highest (0.92) at the lower end of that range. Within 1.5 eV of the Fermi level it is lowest (0.37) at −0.95 eV."]}, "run_times": {"this_property": ["Our DFT code, r²SCAN single point with density of states (8 atoms, 1,210 k-points, 7,600-point k-mesh for the density of states): 44 s on 16 vCPUs (AMD EPYC)."]}}